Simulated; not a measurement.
{"title": "Selective deposition: binding and first reactions of HfCpCl₃ [trichloro(cyclopentadienyl)hafnium] on bare C54-TiSi₂(001)", "notation": "A star marks what is bound to the surface. Cp is cyclopentadienyl.", "series": [{"series": "Selective deposition: HfCpCl₃ [trichloro(cyclopentadienyl)hafnium] on each surface", "what_changes": "the surface"}, {"series": "Selective deposition: each precursor on bare C54-TiSi₂(001)", "what_changes": "the precursor"}], "method": {"slab": "The slab was cut from the bulk crystal, with 4 atomic layers. The lowest 2 are held at the bulk's places. For this record DFT relaxed all but the 48 held atoms of the slab's 96 (Ti₃₂Si₆₄), in a periodic cell of 12.55 by 12.62 Å at 98° (1.57 nm²) that is 27.5 Å high.", "dft": "Plane-wave PAW DFT, with a cutoff of 510 eV (around which the plane waves fade out), a 3×3 mesh of k-points centred on Γ, Gaussian smearing of 0.2 eV and a dipole correction. Each gas is one molecule in a box, at the same cutoff. Structures were converged on r²SCAN+rVV10's own forces, to 0.03 eV/Å unless a doubt says otherwise, by our optimiser, in which a learned potential only chooses the next point. Each energy is then a single point with a search for lower electronic states, magnetic ones included. The values in optB88-vdW, rev-vdW-DF2 and RPBE are such single points on r²SCAN+rVV10's structures, and not those methods' own minima or saddles. RPBE has no dispersion term, so can put a state that dispersion binds, as it does a large adsorbed molecule, far too high.", "search_for_poses": "Poses of the whole molecule were proposed by the learned potential PET-MAD-S 1.6.0 and another learned potential, from 240 starts and by brief heating. DFT relaxed 6 of the lowest. The bound state is the lowest that stayed whole, of those and of the reactions' own starts, and a lower one may exist.", "search_for_reactions": "The sorts of reaction were chosen by rule, from the molecule's groups and the face's sites. Each was searched with the potential PET-MAD (PET-MAD-S 1.6, learned from r²SCAN without spin), with D3(BJ) added, from many docked starts at a few sites of each kind and from the lowest poses, by climbing from half-made bonds and by driving them. DFT followed the likeliest paths of the likeliest sorts, going by their tops and by how firmly their products are held. A product is its own path's, where one was joined, and a lower one may lie at another site. A saddle has a negative curvature in DFT, and was followed down on both sides. No barrier was searched for between the gas, the bound state and a path's own start. A lower path, or another reaction altogether, may exist.", "warnings": "The optimiser's points go through the program's interface for dynamics, which can warn of a trajectory's energy whenever the search jumps to an unrelated structure. A real change of electronic state at a given structure shows against its single point, and is then listed as a doubt.", "states": "All of these are r²SCAN+rVV10's, unless a key names another method. An atom's number is its place in the cell, and a bonded neighbour is any atom within about 1.3 times the sum of the covalent radii, which at a saddle can be a mere contact. Energies count from the surface before the step, with any arriving gas far away. An imaginary wavenumber is from DFT's curvature along a direction that the optimiser's model gave, so its size is a lower limit. Where a molecule has no bound empty level, its LUMO is a state of its box. A d band's centre is taken from 10 eV below the Fermi level to 5 eV above. The dipole is the whole cell's, and is positive where its positive end is on top. Positions are those of the molecule and the atoms that hold it, with the vacuum along +z."}, "known_errors": ["This method's transition states missed our check against measurements: r²SCAN+rVV10 put 18 of 19, mostly of small molecules on silicon and metals, lower against the gas than experiments do, and was off by 0.38 eV on average (76% of their mean size, or 3.7 decades in a rate at 250 °C), and rev-vdW-DF2 by 0.30 eV (59%). A second check judged r²SCAN+rVV10's mean errors by pass marks that we fixed beforehand. Its measurements are mostly of small molecules, and its desorptions mostly of weakly bound ones, near 200 K. The 55 free-energy barriers to desorption from metals were 22% off, mostly too high, which passes, but is no better than guessing one value for all (rev-vdW-DF2 was 30% off, mostly too low, and misses). Without Au and Ag r²SCAN+rVV10's error is 32%, which would miss. The 31 on bare oxides and graphite were 18% off, which passes (rev-vdW-DF2 was 29% off, and misses). The 20 prefactors of desorption were 1.5 decades off, mostly too high, which only just passes, but is no better than guessing one value for all. The 16 free-energy barriers to a first reaction on metals were 26% off, mostly too low, which misses (rev-vdW-DF2 was 26% off, mostly too low, and misses). The 14 free-energy barriers to a layer's decomposition on metals were 51% off, mostly too high, which misses, and is no better than guessing one value for all (rev-vdW-DF2 was 50% off, and misses). The worst was four times too high, in a perfect layer that left its fragments no free site, and 3 more layers gave no value. The 10 chances that a precursor reacts at a collision were 4.2 decades off, too high in 8, which misses, and is no better than guessing one value for all (rev-vdW-DF2 was 4.0 decades off, too high in 8, and misses). About half of those references are our estimates from the dose that saturates a face, whereas the calculation is for its best site. The 12 chances that H₂ or CH₄ reacts at a collision with a metal were 1.6 decades off, too high in 12, which passes (rev-vdW-DF2 was 1.0 decades off, too high in 10, and passes). The 43 full layers' densities were 27% off, which misses. On metals the outcome was right for 42 of 43 molecules that react on heating, and 18 of 27 that leave whole, which misses. Another 5 of its slowest cases hadn't ended. No rate was checked for a precursor of Mo, Ru or Hf, on a native oxide, or for any precursor on a layer.", "In r²SCAN+rVV10, 39 bound states moved by 0.02 eV on average (1% of the binding), and by 0.2 eV at most. The tops of 34 fastest reactions moved by 0.11 eV (11% of the barrier): four were lower by 0.1 to 0.5 eV, and three were higher, the worst by 0.8 and 1.2 eV. Once a slower reaction's top fell by 0.5 eV, which made it the fastest. Both searches share their potentials and their rules for sites, so they can miss the same path.", "Outside the rates, energies are electronic ones, extrapolated to no smearing, with no zero-point, thermal or entropy terms and no spin–orbit coupling. They hold for this slab and coverage, and the slab's size wasn't varied for this case.", "The face is one ideal slab, without steps, defects or impurities other than any that its description names, and it carries one such molecule in each cell.", "These are calculated steps on ideal slabs, and no forecast of whether or where a film grows, even where the methods agree. A rule that we built on such steps called 22 of 50 published cases of selective deposition rightly (44%), where always saying “no selectivity” gets 25.", "The TiSi₂(001) slab isn't in its lowest form. The values here count from the slab as it was prepared, unless they say otherwise. We didn't test whether a state has taken a lower form."], "doubts": ["Some of these results are doubtful; see the notes after them."], "binding": {"value": {"quantity": "adsorption energy, which is negative where it binds. With its sign turned it's the barrier to desorption, if none lies in the way of adsorption", "eV": {"r²SCAN+rVV10": -3.0, "optB88-vdW": -2.86, "rev-vdW-DF2": -2.72, "RPBE": -0.88}, "agreement": "The slab's 3 methods with dispersion agree on the sign, and span 0.28 eV, or 9% of r²SCAN+rVV10's value. RPBE, without dispersion, has the same sign as r²SCAN+rVV10."}, "relaxed_poses_above_the_lowest_in_r²SCAN+rVV10_eV": "0.00 (it reacted), 0.00 (it reacted), 0.06 (it reacted), 0.08 (it reacted), 0.28, 0.42. These are the relaxations' own energies, before any search for a lower magnetic state.", "held_by": "2 bonds between its Hf and the face's Si and 3 bonds between its Cl and the face's Ti", "shortest_distances_Å": {"its Hf to the face's Si": 2.69, "its Cl to the face's Ti": 2.38}, "its_most_stretched_bond": "Hf–Cl, by 18%", "states": {"the surface alone": {"bonded_neighbours_Å": {"Ti74": "8 Si at 2.51 to 2.86", "Si81": "Si93 2.51, Si58 2.60, Si90 2.72, Si94 2.84, Ti49 2.55, Ti77 2.70, Ti73 2.79, Ti74 2.80"}, "bader_charges_e": {"Ti74": 1.23, "Si81": -0.58}, "work_function_eV": 3.84, "d_band_centres_from_the_fermi_level_eV": {"Ti74": 0.67}, "dipole_e_Å": 0.05}, "the free molecule": {"bonded_neighbours_Å": {"Hf97": "Cl110 2.33, Cl108 2.33, Cl109 2.33, C98 2.47, C101 2.48, C100 2.48, C99 2.48, C102 2.48", "Cl110": "Hf97 2.33"}, "bader_charges_e": {"Hf97": 2.33, "Cl110": -0.63}, "homo_lumo_gap_eV": {"r²SCAN+rVV10": 4.69}}, "the bound molecule": {"bonded_neighbours_Å": {"Ti74": "Cl110 2.38, Si90 2.53, Si68 2.57, Si58 2.64, Si92 2.70, Si94 2.71, Si82 2.76, Si88 2.84", "Si81": "Si93 2.31, Si90 2.38, Ti77 2.66, Ti73 2.66, Ti49 2.93, Hf97 2.69", "Hf97": "C98 2.48, C102 2.49, C99 2.51, C101 2.52, C100 2.53, Cl108 2.58, Cl110 2.58, Cl109 2.76, Si81 2.69, Si94 2.78", "Cl110": "Ti74 2.38, Hf97 2.58"}, "bader_charges_e": {"Ti74": 1.33, "Si81": -0.66, "Hf97": 1.99, "Cl110": -0.71, "sum over the atoms from the gas": -0.57}, "work_function_eV": 3.83, "dipole_e_Å": 0.03}}, "vibrations": {"method": "r²SCAN+rVV10, harmonic, with imaginary wavenumbers written as negative", "moving_atoms": "C5H5Cl3HfSi2", "zero_point_energy_less_the_reactants_eV": 0.05, "wavenumbers_per_cm": [3249, 3241, 3231, 3224, 3215, 1470, 1461, 1396, 1391, 1285, 1149, 1086, 1084, 1040, 1028, 925, 919, 858, 857, 837, 834, 823, 620, 615, 359, 351, 305, 297, 292, 287, 280, 259, 241, 226, 207, 198, 182, 171, 154, 151, 123, 111, 104, 73, 64, 49, 39, 33]}, "positions_Å": "Ti49 2.67 3.10 10.40; Ti73 0.40 2.51 12.39; Ti74 4.21 -0.82 12.48; Ti77 5.04 4.00 12.52; Ti78 8.34 0.78 12.54; Si81 2.90 2.62 13.27; Si90 2.19 0.65 12.14; Si93 2.10 4.62 12.47; Hf97 4.77 1.67 14.96; C98 4.90 2.38 17.34; C99 3.79 3.08 16.79; C100 2.79 2.14 16.47; C101 3.27 0.86 16.81; C102 4.57 1.01 17.35; H103 5.83 2.82 17.66; H104 3.73 4.15 16.62; H105 1.81 2.36 16.06; H106 2.74 -0.07 16.67; H107 5.22 0.21 17.69; Cl108 5.90 3.98 14.81; Cl109 7.43 0.94 14.89; Cl110 4.65 -0.91 14.82"}, "reactions": [{"sort": "scission of its Hf–Cl bond", "equation": "HfCpCl₃ → Hf(C₅H₅)Cl₂* + Cl*", "reacting_bonds": {"where_the_path's_search_began": "with only the ligand brought to a Ti atom bonded to eight Si and two Ti", "bonds_to_break": ["Hf97–Cl110"], "pairs_that_the_search_drew_together": ["Cl110–Ti75"]}, "outcome": "No barrier was found along this path. DFT followed it downhill to the reacted state. It starts 0.23 eV below the reactants apart, with the gas's nearest atom 3.9 Å from one of the surface's.", "values": [{"quantity": "reaction energy with all the products on the surface, from the reactants apart", "eV": {"r²SCAN+rVV10": -3.28, "optB88-vdW": -3.15, "rev-vdW-DF2": -3.14, "RPBE": -1.35}, "agreement": "The slab's 3 methods with dispersion agree on the sign, and span 0.14 eV, or 4% of r²SCAN+rVV10's value. RPBE, without dispersion, has the same sign as r²SCAN+rVV10."}], "states": [{"state": "the path's start", "is": "no minimum, but the point from which DFT's free relaxation began, as the potential's search placed it", "energy_eV": -0.23, "lengths_Å": {"Hf97–Cl110": 2.33, "Cl110–Ti75": 6.65}}, {"state": "the path's end", "is": "a minimum", "energy_eV": -3.28, "lengths_Å": {"Hf97–Cl110": 4.3, "Cl110–Ti75": 2.29}, "bonded_neighbours_Å": {"Ti75": "Cl110 2.29, 8 Si at 2.61 to 2.89", "Hf97": "C100 2.48, C101 2.49, C99 2.49, C102 2.50, C98 2.51, Cl108 2.50, Cl109 2.50, Si93 2.55, Si83 2.83", "Cl110": "Ti75 2.29"}, "bader_charges_e": {"Ti75": 1.41, "Hf97": 1.85, "Cl110": -0.66, "sum over the atoms from the gas": -0.75}, "work_function_eV": 3.92, "dipole_e_Å": -0.05, "other_bonds_since_the_reactants": "Ti73–Cl109, Ti79–Cl108, Si83–Hf97 and Si93–Hf97 formed, and Si83–Si95 parted"}], "positions_Å": {"the path's end": "Ti73 12.94 2.32 12.51; Ti75 9.40 5.49 12.55; Ti79 13.90 6.98 12.47; Hf97 13.73 4.57 14.78; C98 16.08 4.10 15.53; C99 15.73 5.38 16.03; C100 14.69 5.19 16.98; C101 14.40 3.81 17.05; C102 15.26 3.14 16.15; H103 16.91 3.89 14.86; H104 16.17 6.32 15.74; H105 14.20 5.98 17.53; H106 13.64 3.35 17.67; H107 15.27 2.08 15.95; Cl108 13.22 7.01 14.86; Cl109 12.41 2.45 14.93; Cl110 9.53 5.52 14.83"}, "notes_on_the_results": {"doubts": ["By the path's end, Si83–Si95 parted too. The energies include that."]}}, {"sort": "scission of its Hf–C₅H₅ bond", "equation": "HfCpCl₃ → HfCl₃* + C₅H₅* (path 1 of 2)", "reacting_bonds": {"where_the_path's_search_began": "with only the ligand brought to a Ti atom bonded to eight Si and two Ti", "bonds_to_break": ["Hf97–C98", "Hf97–C99", "Hf97–C100", "Hf97–C101", "Hf97–C102"], "pairs_that_the_search_drew_together": ["C101–Ti76"]}, "outcome": "One saddle was found on the path.", "doubts": ["Some of these results are doubtful; see the notes after them."], "values": [{"quantity": "barrier, from the bound molecule to the highest saddle", "eV": {"r²SCAN+rVV10": 0.53, "optB88-vdW": 0.45, "rev-vdW-DF2": 0.34, "RPBE": 0.56}, "agreement": "The slab's 3 methods with dispersion span 0.19 eV, or 36% of r²SCAN+rVV10's value."}, {"quantity": "energy of the highest saddle, from the reactants apart", "eV": {"r²SCAN+rVV10": -2.46, "optB88-vdW": -2.4, "rev-vdW-DF2": -2.39, "RPBE": -0.32}, "agreement": "The slab's 3 methods with dispersion agree on the sign, and span 0.07 eV, or 3% of r²SCAN+rVV10's value. RPBE, without dispersion, has the same sign as r²SCAN+rVV10."}, {"quantity": "reaction energy with all the products on the surface, from the reactants apart", "eV": {"r²SCAN+rVV10": -2.99, "optB88-vdW": -2.94, "rev-vdW-DF2": -2.95, "RPBE": -0.9}, "agreement": "The slab's 3 methods with dispersion agree on the sign, and span 0.05 eV, or 2% of r²SCAN+rVV10's value. RPBE, without dispersion, has the same sign as r²SCAN+rVV10."}], "states": [{"state": "the saddle", "is": "a saddle", "energy_eV": -2.46, "lengths_Å": {"Hf97–C98": 2.75, "Hf97–C99": 3.65, "Hf97–C100": 4.76, "Hf97–C101": 4.76, "Hf97–C102": 3.66, "C101–Ti76": 2.5}, "imaginary_wavenumber_per_cm": 89, "bonded_neighbours_Å": {"Ti76": "C101 2.50, C100 2.51, 8 Si at 2.62 to 2.88", "Hf97": "Cl109 2.47, Cl110 2.47, Cl108 2.58, Si95 2.52, Si84 2.62, C98 2.75", "C98": "H103 1.09, C102 1.42, C99 1.42, Hf97 2.75", "C99": "H104 1.08, C100 1.40, C98 1.42", "C100": "H105 1.08, C99 1.40, C101 1.43, Ti76 2.51", "C101": "H106 1.08, C102 1.41, C100 1.43, Ti76 2.50", "C102": "H107 1.08, C101 1.41, C98 1.42"}, "bader_charges_e": {"Ti76": 1.36, "Hf97": 1.76, "C98": -0.18, "C99": -0.07, "C100": -0.19, "C101": -0.19, "C102": -0.06, "sum over the atoms from the gas": -0.94}, "work_function_eV": 3.94, "dipole_e_Å": -0.06, "other_bonds_since_the_reactants": "Ti75–Cl109, Ti79–Cl108, Ti80–Cl110, Si84–Hf97 and Si95–Hf97 formed"}, {"state": "the path's end", "is": "a minimum", "energy_eV": -2.99, "lengths_Å": {"Hf97–C98": 4.1, "Hf97–C99": 5.48, "Hf97–C100": 6.26, "Hf97–C101": 5.62, "Hf97–C102": 4.22, "C101–Ti76": 2.44}, "bonded_neighbours_Å": {"Ti76": "C98 2.39, C102 2.40, C99 2.43, C101 2.44, C100 2.45, 8 Si at 2.71 to 3.06", "Hf97": "Si95 2.44, Si84 2.74, Cl109 2.45, Cl110 2.45, Cl108 2.54", "C98": "H103 1.08, C99 1.41, C102 1.42, Ti76 2.39", "C99": "H104 1.08, C98 1.41, C100 1.42, Ti76 2.43", "C100": "H105 1.08, C99 1.42, C101 1.42, Ti76 2.45", "C101": "H106 1.08, C102 1.41, C100 1.42, Ti76 2.44", "C102": "H107 1.08, C101 1.41, C98 1.42, Ti76 2.40"}, "bader_charges_e": {"Ti76": 1.41, "Hf97": 1.73, "C98": -0.17, "C99": -0.14, "C100": -0.15, "C101": -0.15, "C102": -0.15, "sum over the atoms from the gas": -0.96}, "work_function_eV": 3.83, "dipole_e_Å": 0.04, "other_bonds_since_the_reactants": "Ti75–Cl109, Ti76–C98, Ti76–C99, Ti76–C100, Ti76–C102, Ti79–Cl108, Ti80–Cl110, Si84–Hf97 and 1 more formed, and Si84–Si96 parted"}], "notes_on_the_results": {"doubts": ["At the path's start Hf97–C99, Hf97–C100, Hf97–C101 and Hf97–C102 parted already. No saddle was located for that, and one may lie higher.", "By the path's start, Si83–Si95 parted too. The energies include that.", "By the path's end, Si84–Si96 parted too. The energies include that."]}}, {"sort": "scission of its Hf–C₅H₅ bond", "equation": "HfCpCl₃ → HfCl₃* + C₅H₅* (path 2 of 2)", "outcome": "DFT joined no sound path from the reactants to the product. A further search near the proposed top found a saddle.", "doubts": ["Some of these results are doubtful; see the notes after them."], "values": [{"quantity": "barrier, from the bound molecule to the highest saddle", "eV": {"r²SCAN+rVV10": 0.66, "optB88-vdW": 0.58, "rev-vdW-DF2": 0.49, "RPBE": 0.55}, "agreement": "The slab's 3 methods with dispersion span 0.17 eV, or 26% of r²SCAN+rVV10's value."}, {"quantity": "energy of the highest saddle, from the reactants apart", "eV": {"r²SCAN+rVV10": -2.34, "optB88-vdW": -2.27, "rev-vdW-DF2": -2.24, "RPBE": -0.33}, "agreement": "The slab's 3 methods with dispersion agree on the sign, and span 0.10 eV, or 4% of r²SCAN+rVV10's value. RPBE, without dispersion, has the same sign as r²SCAN+rVV10."}, {"quantity": "reaction energy with all the products on the surface, from the reactants apart", "eV": {"r²SCAN+rVV10": -3.14, "optB88-vdW": -3.09, "rev-vdW-DF2": -3.12, "RPBE": -1.0}, "agreement": "The slab's 3 methods with dispersion agree on the sign, and span 0.05 eV, or 2% of r²SCAN+rVV10's value. RPBE, without dispersion, has the same sign as r²SCAN+rVV10."}], "states": [{"state": "the saddle", "lengths_Å": {"Hf97–C98": 3.18, "Hf97–C99": 3.4, "Hf97–C100": 2.97, "Hf97–C101": 2.45, "Hf97–C102": 2.59, "C99–Ti73": 2.6}, "imaginary_wavenumber_per_cm": 65, "bonded_neighbours_Å": {"Ti73": "8 Si at 2.57 to 2.80, C99 2.60", "Hf97": "Cl110 2.43, Cl109 2.57, Cl108 2.60, C101 2.45, C102 2.59, Si93 2.60, Si87 2.78", "C98": "H103 1.08, C102 1.41, C99 1.42", "C99": "H104 1.10, C98 1.42, C100 1.42, Ti73 2.60", "C100": "H105 1.08, C101 1.41, C99 1.42", "C101": "H106 1.08, C100 1.41, C102 1.43, Hf97 2.45", "C102": "H107 1.08, C98 1.41, C101 1.43, Hf97 2.59"}, "bader_charges_e": {"Ti73": 1.3, "Hf97": 1.98, "C98": -0.06, "C99": -0.21, "C100": -0.08, "C101": -0.24, "C102": -0.18}, "work_function_eV": 4.24, "dipole_e_Å": -0.32}, {"state": "the surface after the step", "is": "a minimum", "energy_eV": -3.14, "lengths_Å": {"Hf97–C98": 5.09, "Hf97–C99": 5.53, "Hf97–C100": 5.74, "Hf97–C101": 5.29, "Hf97–C102": 6.36, "Hf97–Si83": 2.47, "C98–Si93": 3.29}, "bonded_neighbours_Å": {"Si83": "Si57 2.38, Si93 2.70, Si89 2.79, Ti51 2.46, Ti73 2.66, Ti79 2.74, Ti75 2.78, Hf97 2.47", "Si93": "Si69 2.41, Si87 2.66, Si83 2.70, Ti49 2.54, Ti79 2.59, Ti77 2.86, Ti73 2.89", "Hf97": "Cl108 2.45, Cl109 2.46, Cl110 2.55, Si83 2.47, Si89 2.68", "C98": "H103 1.08, C102 1.42, C99 1.42, Ti77 2.40", "C99": "H104 1.08, C100 1.41, C98 1.42, Ti77 2.42", "C100": "H105 1.08, C99 1.41, C101 1.42, Ti77 2.44", "C101": "H106 1.08, C102 1.42, C100 1.42, Ti77 2.44", "C102": "H107 1.08, C101 1.42, C98 1.42, Ti77 2.42"}, "bader_charges_e": {"Si83": -0.75, "Si93": -0.55, "Hf97": 1.7, "C98": -0.16, "C99": -0.15, "C100": -0.15, "C101": -0.15, "C102": -0.15, "sum over the atoms from the gas": -0.96}, "work_function_eV": 3.87, "dipole_e_Å": 0.0, "other_bonds_since_the_reactants": "Ti73–Cl109, Ti75–Cl108, Ti77–C98, Ti77–C99, Ti77–C100, Ti77–C101, Ti77–C102, Ti79–Cl110 and 2 more formed, and Si81–Si93 and Si83–Si95 parted"}], "notes_on_the_results": {"doubts": ["Its saddle is that of one stage of the reaction, and wasn't joined to the reactants and the product, so a higher one may lie on the way.", "By the surface after the step, Si81–Si93 and Si83–Si95 parted too. The energies include that.", "In the surface after the step the molecule comes within 3.0 Å of its periodic image, so the values are those of a crowded layer."]}}], "other_sorts_that_were_searched": [{"sort": "scission of one of its C–H bonds", "equation": "HfCpCl₃ → C₅H₄Cl₃Hf* + H*, by C–H scission", "outcome": "The potential ranked it behind those above, so DFT didn't follow it."}], "rates": {"about": "Rates are by transition-state theory, from each named method's energies on r²SCAN+rVV10's structures, with a value for each temperature. The spread is the range of the methods' logarithms. rev-vdW-DF2 and optB88-vdW are close kin, so their agreement shows little. Gases are ideal, with their translation, rigid rotation, symmetry number and spin. Calculated vibrations are r²SCAN+rVV10's harmonic ones, of the whole molecule and of the surface's light atoms that it engages. A small imaginary one counts as real, and any under 50 cm⁻¹ is raised to that. Estimated vibrations come from a rule of ours, which turns a gas's rigid motions into soft vibrations and is fitted to calculated ones, so their prefactors are only typical ones. On 919 calculated states, most of them outside that fit, it misses the free energy's thermal part by 12% on average (about 13-fold in a rate at 280 °C), and by far more with bulky ligands, so it's shifted to match a like calculated state where there is one. Every site is taken to cover 0.2 nm², to match the calculated one, to ignore its neighbours and to trap each molecule that strikes it while it's empty. Desorption follows from that by detailed balance. “At once” marks a constant over kT/h, about 10¹³ s⁻¹, where this theory fails and no spread is given. A reaction's rate is how fast an unreacted site is converted for good, if that were its only reaction. A product can fall back until its by-product leaves, or until a further step uses it up, which is assumed to take a second. Only the time that a site spends unreacted is counted, so a rate can exceed that step's. A reaction with no barrier, whose product lies below the bound molecule, is taken straight from the gas, with no wait as that molecule, so its rate is an upper limit. The rate includes the wait for a molecule, so it can't exceed the collisions, and methods that all reach that limit may still differ on the barrier. Tunnelling, other conformers and a weakly bound molecule's free gliding are left out, so the spread isn't the whole error. These are single steps on an ideal face, and not rates of growth.", "celsius": [150, 250, 350, 450], "gas_pressure_Pa": 10, "log10_collisions_with_a_site_per_second": [4.1, 4.1, 4.1, 4.0], "the_whole_molecule": {"vibrations": "calculated", "entropy_of_adsorption_J_per_mol_K_at_250_C_and_1_bar": -220, "desorption": {"log10_prefactor_per_second_at_250_C": 19.4, "arrhenius_activation_energy_eV_at_250_C": {"r²SCAN+rVV10": 2.88, "rev-vdW-DF2": 2.61, "optB88-vdW": 2.74}, "log10_rate_constant_per_second": {"r²SCAN+rVV10": [-15.0, -8.4, -4.0, -0.8], "rev-vdW-DF2": [-11.7, -5.8, -1.8, 1.1], "optB88-vdW": [-13.3, -7.1, -2.8, 0.2], "spread": [3.3, 2.6, 2.2, 1.9]}}, "log10_share_of_sites_taken_if_it_did_not_react": {"r²SCAN+rVV10": [0.0, 0.0, 0.0, 0.0], "rev-vdW-DF2": [0.0, 0.0, 0.0, 0.0], "optB88-vdW": [0.0, 0.0, 0.0, 0.0], "spread": [0.0, 0.0, 0.0, 0.0]}}, "reactions": [{"equation": "HfCpCl₃ → Hf(C₅H₅)Cl₂* + Cl*", "note": "No barrier was found on the path to its product, so its rate is an upper limit.", "vibrations": "calculated", "log10_chance_that_a_colliding_molecule_reacts_before_it_leaves": {"r²SCAN+rVV10": [0.0, 0.0, 0.0, 0.0], "rev-vdW-DF2": [0.0, 0.0, 0.0, 0.0], "optB88-vdW": [0.0, 0.0, 0.0, 0.0], "spread": [0.0, 0.0, 0.0, 0.0]}, "log10_rate_per_site_per_second_if_it_were_the_only_reaction": {"r²SCAN+rVV10": [4.1, 4.1, 4.1, 4.0], "rev-vdW-DF2": [4.1, 4.1, 4.1, 4.0], "optB88-vdW": [4.1, 4.1, 4.1, 4.0], "spread": [0.0, 0.0, 0.0, 0.0]}}, {"equation": "HfCpCl₃ → HfCl₃* + C₅H₅* (path 1 of 2)", "note": "By r²SCAN+rVV10 at 150 °C its product mostly falls back, so its rate rests on the assumed further step, and would be higher if that is quicker, as when its parts move apart on the metal or one of them desorbs.", "vibrations": "calculated and estimated", "over_its_transition_state_from_the_bound_molecule": {"log10_prefactor_per_second_at_250_C": 13.7, "log10_rate_constant_per_second": {"r²SCAN+rVV10": [7.0, 8.3, 9.2, 9.8], "rev-vdW-DF2": [9.4, 10.2, 10.8, 11.2], "optB88-vdW": [8.0, 9.1, 9.8, 10.4], "spread": [2.4, 1.9, 1.6, 1.4]}}, "log10_rate_per_site_per_second_if_it_were_the_only_reaction": {"r²SCAN+rVV10": [0.7, 0.7, 0.6, 0.6], "rev-vdW-DF2": [3.4, 2.9, 2.5, 2.3], "optB88-vdW": [1.8, 1.6, 1.4, 1.3], "spread": [2.7, 2.2, 1.9, 1.7]}}, {"equation": "HfCpCl₃ → HfCl₃* + C₅H₅* (path 2 of 2)", "note": "By r²SCAN+rVV10 at 150 °C its product mostly falls back, so its rate rests on the assumed further step, and would be higher if that is quicker, as when its parts move apart on the metal or one of them desorbs.", "vibrations": "calculated and estimated", "over_its_transition_state_from_the_bound_molecule": {"log10_prefactor_per_second_at_250_C": 13.7, "log10_rate_constant_per_second": {"r²SCAN+rVV10": [5.6, 7.1, 8.2, 9.0], "rev-vdW-DF2": [7.6, 8.7, 9.5, 10.1], "optB88-vdW": [6.4, 7.8, 8.8, 9.5], "spread": [2.0, 1.6, 1.3, 1.1]}}, "log10_rate_per_site_per_second_if_it_were_the_only_reaction": {"r²SCAN+rVV10": [2.5, 2.1, 1.9, 1.7], "rev-vdW-DF2": [4.1, 4.0, 3.7, 3.4], "optB88-vdW": [3.5, 3.0, 2.6, 2.4], "spread": [1.6, 1.9, 1.8, 1.7]}}]}, "notes_on_the_results": {"doubts": ["This four-layer slab takes a slight (2×1) distortion, which is calculated and not a measured one.", "The face has rearranged under the bound molecule, in that 3 of its Si–Si and 3 of its Ti–Si bonds parted. The binding includes that, and no barrier to it was searched for."]}, "run_times": ["placing of the adsorbate's starts, by geometry alone: 7 s on 4 vCPUs (Intel Xeon).", "relaxations with a learned potential, and not DFT, 2 runs (110 atoms): 2 to 34 s each on one shared H100.", "anneals by molecular dynamics, and relaxations with a learned potential, and not DFT, 4 runs (110 atoms): 26 to 75 s each on one shared H100.", "search for poses with the learned potential PET-MAD-S 1.6.0 and D3 (110 atoms): 887 s on 16 vCPUs (AMD EPYC).", "r²SCAN+rVV10 relaxation, with the learned potential PET-MAD choosing the steps, 8 runs (96 to 110 atoms): 149 to 851 s each on 16 vCPUs (AMD EPYC, Intel Xeon).", "r²SCAN+rVV10 single point, with a search for lower electronic states, 9 runs (96 to 110 atoms): 641 to 2,742 s each on 16 vCPUs (AMD EPYC).", "r²SCAN+rVV10 relaxation of a molecule in the DFT code, with the learned potential PET-MAD choosing the steps (14 atoms): 46 s on 8 vCPUs (AMD EPYC).", "r²SCAN+rVV10 single point of a molecule in the DFT code, with a search for lower electronic states (14 atoms): 61 s on 8 vCPUs (AMD EPYC).", "search for the step's paths with the learned potential PET-MAD and D3(BJ), 3 runs (110 atoms): 2,086 to 2,910 s each on 32 vCPUs (AMD EPYC, Intel Xeon).", "r²SCAN+rVV10 search for saddles and their ends in the DFT code, with the learned potential PET-MAD choosing the steps, 2 runs (110 atoms): 814 to 4,409 s each on 32 vCPUs (AMD EPYC).", "rev-vdW-DF2 single point of a molecule in the DFT code, with a search for lower electronic states (14 atoms): 72 s on 8 vCPUs (Intel Xeon).", "optB88-vdW single point of a molecule in the DFT code, with a search for lower electronic states (14 atoms): 49 s on 8 vCPUs (Intel Xeon).", "RPBE single point of a molecule in the DFT code, with a search for lower electronic states (14 atoms): 40 s on 8 vCPUs (Intel Xeon).", "rev-vdW-DF2 single point, with a search for lower electronic states, 5 runs (96 to 110 atoms): 279 to 732 s each on 16 vCPUs (AMD EPYC, Intel Xeon).", "optB88-vdW single point, with a search for lower electronic states, 5 runs (96 to 110 atoms): 262 to 1,542 s each on 16 vCPUs (AMD EPYC, Intel Xeon).", "RPBE single point, with a search for lower electronic states, 5 runs (96 to 110 atoms): 260 to 1,324 s each on 16 vCPUs (AMD EPYC, Intel Xeon).", "r²SCAN+rVV10 search for saddles and their ends in the DFT code, with the learned potential PET-MAD choosing the steps (110 atoms): 184 s on one H100.", "r²SCAN+rVV10 search for saddles and their ends in the DFT code, with the learned potential PET-MAD choosing the steps, 3 runs (110 atoms): 4,626 to 16,087 s each on 16 vCPUs (AMD EPYC).", "rev-vdW-DF2 single points on 3 structures in the DFT code, with a search for lower electronic states (110 atoms): 7,323 s on 16 vCPUs (Intel Xeon).", "optB88-vdW single points on 3 structures in the DFT code, with a search for lower electronic states (110 atoms): 1,163 s on 16 vCPUs (AMD EPYC).", "RPBE single points on 3 structures in the DFT code, with a search for lower electronic states (110 atoms): 1,323 s on 16 vCPUs (AMD EPYC).", "search for the lowest product with the learned potential PET-MAD and D3(BJ) (110 atoms): 655 s on 16 vCPUs (AMD EPYC).", "r²SCAN+rVV10 search near a path's top in the DFT code, with the learned potential PET-MAD choosing the steps (110 atoms): 1,611 s on 16 vCPUs (AMD EPYC).", "r²SCAN+rVV10 force constants by finite differences in the DFT code, 10 runs (96 to 110 atoms): 685 to 4,838 s each on 16 vCPUs (AMD EPYC, Intel Xeon).", "r²SCAN+rVV10 force constants by finite differences in the DFT code (14 atoms): 1,168 s on 8 vCPUs (Intel Xeon)."]}